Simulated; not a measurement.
{"formula": "Ni2RhPdSi2", "space_group": "P4mm", "property": "optical response and colour of a metal", "method": {"name": "r²SCAN", "program": "dft", "known_error": "In our tests on 21 metals, its reflectance near 633 nm missed the measured one by 4 percentage points in the median, but by 19 to 28 in copper, TiN and AuAl₂, and in an earlier test by 38 in VN."}, "notes": ["The spectrum is that of independent particles, without local fields or spin–orbit coupling. The free electrons' damping isn't calculated, but taken as 0.1 eV. The transitions between bands are smeared by 0.1 eV, and their lifetimes, which would smooth peaks and dips, are left out.", "A reflectance is a flat surface's at normal incidence, and the colour is that of its mirror reflection in daylight. They and ε are means over polarisations. The film is free-standing and has that mean ε, and the sunlight is AM1.5G. The sphere is far smaller than the wavelength, and a value for a range is a mean over photon energy.", "The lowest plasmon is taken as the first energy at which ε₁ rises through zero with an ε₂ under 2, or under 5 if that zero is sharp. The strongest peak of energy loss can lie far higher. Over 8 eV ε₁ often grazes zero, so the plasmon can be many eV wide, and another zero could have counted. Its energy hasn't been tested against measurement."], "values": {"unscreened_plasma_energy_of_free_electrons_eV": 3.79, "least_unscreened_plasma_energy_over_polarisations_eV": 3.48, "polarisation_of_plasmon_and_onset": "across c", "lowest_plasmon_eV": 19.2, "interband_onset_eV": null, "reflectance_percent": {"450 nm": 50, "550 nm": 51, "633 nm": 53, "650 nm": 53}, "permittivity_at_633_nm": {"ε1": 5.4, "ε2": 23}, "interband_ε2": {"0.5 eV": 10, "0.75 eV": 14, "1 eV": 18, "1.25 eV": 16, "1.5 eV": 21, "2 eV": 22, "3 eV": 15, "5 eV": 9.2}, "colour_CIELAB": {"L*": 77, "a*": 0, "b*": 2, "C*": 2}, "sunlight_absorbed_by_an_opaque_piece_percent": 49, "daylight_through_a_10_nm_film_percent": 23, "width_of_hyperbolic_range_eV": 0.0, "absorption_of_a_small_sphere_in_water_um2_per_um3": {"400 to 700 nm": 13, "700 to 1350 nm": 4.1}, "mean_interband_ε2_from_800_to_2500_nm": 16}, "structure": {"cell": {"a": 3.48, "c": 6.075}, "sites": [["Ni", "2c", 0.5, 0, 0], ["Rh", "1a", 0, 0, 0.3625], ["Pd", "1b", 0.5, 0.5, 0.6381], ["Si", "1a", 0, 0, 0.7521], ["Si", "1b", 0.5, 0.5, 0.2473]], "relaxed_in": "r²SCAN", "starting_structure": "a calculated one from the Open Quantum Materials Database"}, "ground_state": {"method": "r²SCAN", "program": "dft", "energy_above_hull_meV_per_atom": 0, "magnetic_order": "none"}, "notes_on_the_results": {"notes": ["The free electrons' plasma energy is 3.79 eV (3.9 across c and 3.5 along c). The plasmon is given for light polarised across c, where the crystal conducts best. That polarisation's ε₁ first rises through zero at 0.76 eV, but with an ε₂ of 15 that is too damped to count as a plasmon. The lowest zero that is sharp, or has little loss, is the plasmon at 19.20 eV.", "Up to 8 eV, the mean ε₂ of the transitions between bands has a local peak of 26 at 1.8 eV. For light polarised across c, the ε₂ of the transitions between bands is already over 1 at 0.3 eV, the lowest energy that is looked at, so no onset is given. A clear window, in which it stays under 1 just above the plasmon, is looked for only where the plasmon lies under 5 eV.", "At 633 nm, by axis, ε is 10 + 19i across c and −4.0 + 30i along c. Depending on the polarisation, it reflects 48% across c and 62% along c, a contrast of 15 points by the unrounded values.", "The absorption of a small sphere of it in water has no strong, clear peak between 0.5 and 5 eV, but rises to 51 μm² per μm³ by 5 eV. The sphere's plasmon needs ε₁ near −3.5 and a small ε₂.", "From 3.31 eV to 4.72 eV, ε₁ is negative for one polarisation and positive for another, and that is the widest of several such stretches. But to count as hyperbolic it has to be larger in size than ε₂ in both, and no such range is 0.05 eV wide. Within that stretch it comes nearest at 3.96 eV, where ε is −1.3 + 11i across c and 3.8 + 7.2i along c."]}, "run_times": {"this_property": ["r²SCAN single point with independent-particle optics (6 atoms, 810 k-points, 405-point k-mesh for the optics, 85 bands, k·p interpolation between the k-points): 55 s on 4 vCPUs (AMD EPYC)."]}}